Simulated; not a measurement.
{"formula": "SnVI4", "space_group": "C2/m", "property": "one free layer's structure and bands, and the energy to peel it off the crystal", "method": {"name": "r²SCAN+U+rVV10 (U = 1 eV on V), with HSE06 for the gap that is marked so", "program": "dft", "known_error": "Layers with moments or a Hubbard U are all but untested against measurement, and in our tests of r²SCAN+rVV10 on others its exfoliation energies lay within the wide scatter of measurements for three crystals and 35% under the one measurement for a fourth, the gaps of 11 monolayers were on average a fifth narrower than tunnelling spectra give on a substrate (which itself narrows them), and the ionisation energies of three dichalcogenides were within 0.15 eV of the usual values on a substrate, so that with the narrow gaps their affinities came out 0.4 to 0.6 eV too large, while wide-gap BN's ionisation energy was 1.5 eV too small. Those tests were all without HSE06."}, "notes": ["Here k is in the reciprocal vectors of the layer's cell.", "The layer's gap and levels depend on the Hubbard U, and on the program: in our tests on three such layers, two programs' gaps differed by 0.03 to 0.5 eV.", "The layer's other figures leave out spin–orbit coupling.", "The free layer keeps the order of spins that it has within the crystal, and no other was tried.", "The shortest contact between the crystal's layers is I–I.", "The layer was relaxed with about 14 Å of vacuum between its images, keeping its symmetry, and wasn't tested for distortions or unstable vibrations. Its cell is converged to about 0.3% by its stress, with any steps made between relaxations in fixed cells.", "The space group and the ground state are the bulk crystal's, as are the sizes of the errors in the later notes, though their warnings about the method hold for the layer too.", "The remaining notes are on the crystal's structure and ground state.", "In our tests on five chlorides and bromides, the gap in r²SCAN with a U was up to 1.5 eV too narrow.", "r²SCAN+U+rVV10 can choose the wrong magnetic order, or give one to a crystal that really has none."], "caution": "Some of these results are doubtful; see the notes after them.", "structure": {"free_layer": {"layer_group_in_its_standard_setting": "p2/m11", "cell": {"a": 4.242, "b": 7.604, "gamma": 90.0}, "columns": ["element", "x", "y", "height_Å", "moment_within_its_sphere_μB"], "atoms": [["Sn", 0.0, 0.0, 0.0, 0.01], ["V", 0.5, 0.5, 0.0, 2.72], ["I", 0.5, 0.8011, -1.778, -0.01], ["I", 0.0, 0.3545, -1.645, -0.02], ["I", 0.0, 0.6455, 1.645, -0.02], ["I", 0.5, 0.1989, 1.778, -0.01]], "relaxed_in": "r²SCAN+U+rVV10 (U = 1 eV on V)"}, "bulk_crystal": {"cell": {"a": 15.56, "b": 4.249, "c": 7.601, "beta": 117.9}, "sites": [["Sn", "2a", 0, 0, 0], ["V", "2d", 0, 0.5, 0.5], ["I", "4i", 0.1205, 0, 0.7613], ["I", "4i", 0.3721, 0, 0.6789]], "relaxed_in": "r²SCAN+U+rVV10 (U = 1 eV on V)", "starting_structure": "a calculated one from the Open Quantum Materials Database"}}, "values": {"exfoliation_energy_meV_per_Å2": 12.0, "exfoliation_energy_meV_per_atom": 64, "exfoliation_energy_from_a_better_stacking_meV_per_Å2": 12.4, "layer_band_gap_eV": 2.33, "layer_gap_is_direct": null, "layer_least_direct_gap_within_one_spin_eV": 2.4, "layer_least_direct_gap_at": "a point near k = (0.19, 0.17)", "layer_band_gap_hse06_eV": 2.72, "layer_band_gap_with_spin_orbit_eV": 2.24, "layer_ionisation_energy_eV": 5.52, "layer_electron_affinity_eV": 3.19, "layer_magnetic_order": "ferromagnetic", "layer_net_moment_μB_per_formula_unit": 3.0, "layer_thickness_between_outermost_nuclei_Å": 3.56, "layer_strain_when_freed_percent": {"least": -0.2, "greatest": 0.0}, "layer_spacing_in_the_crystal_Å": 6.88, "shortest_contact_between_layers_Å": 4.08}, "ground_state": {"method": "r²SCAN+U+rVV10", "program": "dft", "energy_above_hull_meV_per_atom": 27, "magnetic_order": "ferromagnetic", "kind_of_order_is_decided_in_this_method": false}, "notes_on_the_results": {"notes": ["By an estimate from runs of rigid layers, the crystal would gain 0.4 meV/Å² by sliding its layers to another stacking.", "The layer's gap comes out indirect, with its valence top at a point near k = (0.16, 0.5) and its conduction bottom at Γ, but by under 0.1 eV, too little for the method to settle.", "In HSE06, by the DFT code, at the same positions and without spin–orbit coupling, the layer's gap is 2.72 eV. The crystal's gap in HSE06 is 2.57 eV.", "In the DFT code's r²SCAN+U+rVV10, the layer's gap is 2.24 eV with spin–orbit coupling and 2.33 eV without. The run with the coupling was started with the spins along the layer's normal.", "The remaining notes are on the crystal's structure and ground state.", "The magnetic order is undecided, since the lowest states are too close to rank with confidence.", "The gap depends on the order: in r²SCAN+U+rVV10 and on the same k-points, another state, with opposed spins and no net moment, has a gap that is 0.22 eV wider."]}, "run_times": {"this_property": ["r²SCAN+U+rVV10 single point, 9 runs (6 atoms, spin-polarised): from 15 s (18 k-points, cell with vacuum) to 30 s (72 k-points) on 4 vCPUs (Intel Xeon), summing to 3.8 min.", "r²SCAN+U+rVV10 relaxation in a fixed cell, 4 runs (6 atoms, 18 k-points, spin-polarised, cell with vacuum): from 9 s to 16 s (both of those: 4 steps) on 16 vCPUs, summing to 48 s.", "r²SCAN+U+rVV10 single point with band energies, 5 runs (6 atoms, spin-polarised, cell with vacuum): from 14 s (15 k-points, bands at 19 k-points) to 35 s (18 k-points, bands at 46 k-points) on 16 vCPUs (Intel Xeon), summing to 2.2 min.", "HSE06 single point with band energies (6 atoms, 18 k-points, bands at 9 k-points, spin-polarised): 78 s on 32 vCPUs (Intel Xeon).", "HSE06 single point with band energies (6 atoms, 36 k-points, bands at 6 k-points, spin-polarised): 25 s on 16 vCPUs (Intel Xeon).", "PBEsol+U single point (6 atoms, 6 k-points, spin-polarised, cell with vacuum): 13 s on 4 vCPUs (Intel Xeon).", "HSE06 single point (6 atoms, 18 k-points, spin-polarised): 35 s on 32 vCPUs (Intel Xeon).", "r²SCAN+U+rVV10+SOC single point with band energies (6 atoms, 15 k-points, bands at 19 k-points, cell with vacuum): 39 s on 16 vCPUs (Intel Xeon).", "Together these used 2.3 vCPU-hours."]}}